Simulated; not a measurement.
{"formula": "HfMnFe", "space_group": "Imma", "property": "magnetic moments under pressure", "method": {"name": "r²SCAN, from cells of slightly less and more volume with the shape and atoms relaxed, at 0 K", "program": "dft", "known_error": "In our tests of r²SCAN on three strongly magnetic metals, the net moment's fall with pressure was within 12% of the measured one in two of them, but three times too small in YFe₂, and in 29 crystals whose d ln m/d ln V was 1 or more, another meta-GGA found no magnetic order in half, and typically differed by a factor of two in the rest."}, "notes": ["r²SCAN can give V, Cr or Mn moments that are too large, or that the real metal lacks, and may then make it far too soft. In one test, on ten metals in which a third or more of the atoms were of those elements and had at least 1 μB, three bulk moduli were 24 to 43% below the measured ones, and the rest within 18%.", "The values leave out spin–orbit coupling.", "The remaining notes are on the crystal's structure and ground state.", "r²SCAN puts the magnetic metals Cr, Fe and Co too low in energy beside many of their compounds, so one that has been made can seem unstable, most of all where that element is among its competing phases.", "r²SCAN can give a metal moments that are too large, or that the real one lacks, and can choose the wrong order."], "structure": {"cell": {"a": 5.094, "b": 4.915, "c": 7.004}, "sites": [["Hf", "4e", 0, 0.25, 0.6263], ["Mn", "4c", 0.25, 0.25, 0.25], ["Fe", "4a", 0, 0, 0]], "relaxed_in": "r²SCAN", "starting_structure": "a calculated one from the Alexandria database"}, "values": {"log_moment_slope_with_log_volume": 1.91, "hydrostatic_bulk_modulus_GPa": 126}, "ground_state": {"method": "r²SCAN", "program": "dft", "energy_above_hull_meV_per_atom": 59, "magnetic_order": "ferrimagnetic"}, "notes_on_the_results": {"notes": ["With 2% less and more volume (steps of 0.02 in ln V), and the shape and atoms relaxed, in the same magnetic order, the pressure changes by +2.61 and −2.43 GPa, which is a bulk modulus of 126 GPa. Each 1% of volume changes a by 0.45%, b by 0.29% and c by 0.25%.", "The integral of the spin density's size, which is 1.99 μB per atom, changes by −3.88% when squeezed and by +3.76% when stretched, so d ln m/d ln V is 1.91. The net moment changes by −0.095 and +0.091 μB per formula unit."]}, "run_times": {"this_property": ["r²SCAN relaxation in a fixed cell, 8 runs (6 atoms, 10×10×10 k-mesh, spin-polarised): from 19 s (1 step) to 27 s (3 steps) on 16 vCPUs (AMD EPYC), summing to 3.0 min."]}}